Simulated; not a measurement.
{"formula": "Ca3GaAlGe2", "space_group": "Imm2", "property": "electric field gradients and quadrupole couplings", "method": {"name": "r²SCAN", "program": "dft", "known_error": "In our tests on 74 crystals, 83 quadrupole couplings of various elements lay typically 10% from the measured ones, and within 25% four times in five, though small ones can be far off."}, "notes": ["The gradients are for atoms at rest. Vzz is the tensor's principal value of largest size. A coupling is the size of eQVzz/h, for the isotope's tabulated quadrupole moment Q (Stone, IAEA, INDC(NDS)-0833, 2021). A site's number counts its element's sites in the structure's order."], "caution": "Some of these results are doubtful; see the notes after them.", "structure": {"cell": {"a": 4.092, "b": 4.54, "c": 18.354}, "sites": [["Ca", "2a", 0, 0, 0], ["Ca", "2a", 0, 0, 0.3693], ["Ca", "2b", 0, 0.5, 0.6803], ["Ga", "2b", 0, 0.5, 0.1171], ["Al", "2b", 0, 0.5, 0.2505], ["Ge", "2a", 0, 0, 0.5385], ["Ge", "2a", 0, 0, 0.8284]], "relaxed_in": "r²SCAN", "starting_structure": "a calculated one from the Open Quantum Materials Database"}, "values": {"sites": {"Ca1": {"Vzz_1e21_V_per_m2": -0.29, "asymmetry": 0.8, "isotope": "43Ca", "quadrupole_coupling_size_MHz": 0.286, "highest_NQR_line_MHz": 0.057}, "Ca2": {"Vzz_1e21_V_per_m2": -0.29, "asymmetry": 0.33, "isotope": "43Ca", "quadrupole_coupling_size_MHz": 0.288, "highest_NQR_line_MHz": 0.061}, "Ca3": {"Vzz_1e21_V_per_m2": -1.78, "asymmetry": 0.22, "isotope": "43Ca", "quadrupole_coupling_size_MHz": 1.76, "highest_NQR_line_MHz": 0.375}, "Ga": {"Vzz_1e21_V_per_m2": -3.71, "asymmetry": 0.12, "isotope": "69Ga", "quadrupole_coupling_size_MHz": 15.3, "highest_NQR_line_MHz": 7.68}, "Al": {"Vzz_1e21_V_per_m2": -1.21, "asymmetry": 0.88, "Vzz_axis": "along c (towards a neighbouring Ga)", "isotope": "27Al", "quadrupole_coupling_size_MHz": 4.29, "highest_NQR_line_MHz": 1.16}, "Ge1": {"Vzz_1e21_V_per_m2": -3.81, "asymmetry": 0.61, "isotope": "73Ge", "quadrupole_coupling_size_MHz": 18.1, "highest_NQR_line_MHz": 2.92}, "Ge2": {"Vzz_1e21_V_per_m2": 1.44, "asymmetry": 0.12, "isotope": "73Ge", "quadrupole_coupling_size_MHz": 6.81, "highest_NQR_line_MHz": 1.13}}}, "ground_state": {"method": "r²SCAN", "program": "dft", "energy_above_hull_meV_per_atom": 0, "magnetic_order": "none"}, "notes_on_the_results": {"notes": ["By Löwdin's projections, Al's p orbital along the axis of Vzz holds 0.77 electrons, and the two across it 0.78 each on average. These counts move charge from anions to cations, so they compare only between sites with like neighbours, and to about 0.03 electron. In our tests an imbalance of under 0.2 electron followed the gradient poorly.", "At Ca1, Ca2, Ca3, Ga, Ge1 and Ge2, a coarser mesh of k-points may change the gradient by up to a quarter, or by 0.04 × 10²¹ V/m² where it is small.", "Where the asymmetry is near 1, Vzz's sign and axis say little."]}, "run_times": {"this_property": ["r²SCAN single point with electric field gradients, 2 runs (7 atoms): 17 s (1,296 k-points) and 28 s (2,688 k-points) on 16 vCPUs (AMD EPYC).", "r²SCAN single point (7 atoms, 512 k-points): 27 s on 4 vCPUs (AMD EPYC).", "Together these used 14 vCPU-minutes."]}}